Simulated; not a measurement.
{"formula": "SrC2", "space_group": "I4/mmm", "property": "relaxed structure and ground state", "method": {"name": "revPBE", "program": "dft", "in_general": "The crystal is relaxed with density functional theory in a plane-wave PAW code, using revPBE, a GGA functional, with spin. DFT starts from a learned potential's guess (PET-MAD or PET-OMat) where that lies near the starting structure, and from the starting structure too where the guess goes far. A few collinear magnetic orders are tried wherever a moment survives, and the relaxation keeps the starting symmetry unless such an order lowers it. All this is at 0 K, for perfectly ordered crystals, without zero-point energy, spin–orbit coupling, a Hubbard U or long-range dispersion forces."}, "structure": {"cell": {"a": 4.178, "c": 6.851}, "sites": [["Sr", "2a", 0, 0, 0], ["C", "4e", 0, 0, 0.4077]], "relaxed_in": "revPBE", "starting_structure": "a calculated one from the Materials Project", "before_relaxation": {"space_group": "I4/mmm", "cell": {"a": 4.098, "c": 6.813}, "sites": [["Sr", "2a", 0, 0, 0], ["C", "4e", 0, 0, 0.4079]]}}, "values": {"volume_Å3_per_atom": 19.93, "density_g_per_cm3": 3.1, "formation_energy_eV_per_atom": 0.003, "band_gap_eV": 1.87, "least_direct_gap_eV": 2.62, "magnetic_order": "none"}, "notes_on_the_results": {"notes": ["Relaxed SrC₂: space group I4/mmm, 3 atoms in the primitive cell, 19.93 Å³ per atom, 3.10 g/cm³", "Neighbours: Sr has 10 C (2 at 2.79 and 8 at 3.02 Å). C has 1 C at 1.26 Å and 5 Sr (1 at 2.79 and 4 at 3.02 Å).", "Formation energy: 0.003 eV per atom, from fcc Sr (space group Fm-3m, ferromagnetic in revPBE, unlike the real metal) and graphite (space group P6_3/mmc).", "Magnetism: no moments survive from a start with parallel spins.", "Band gap (revPBE): 1.87 eV, indirect, from a point near k = (0, 0, 0.75) to the zone-boundary point k = (0.5, 0.5, 0). The least direct gap is 2.62 eV, at the zone-boundary point k = (0.5, 0.5, 0). Here k is in the reciprocal axes of the conventional cell."]}, "run_times": {"this_calculation": ["revPBE single point, 2 runs (3 atoms): 2 s (9×9×9 k-mesh) and 5 s (144 k-points, spin-polarised) on 4 vCPUs (Intel Xeon).", "revPBE relaxation (3 atoms, 144 k-points, 5 steps): 8 s on 4 vCPUs (Intel Xeon).", "revPBE single point with band energies, 2 runs (3 atoms, 144 k-points): 1 s (bands at 10 k-points) and 2 s (bands at 92 k-points) on 4 vCPUs (Intel Xeon).", "Together these used 72 vCPU-seconds."]}}